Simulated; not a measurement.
{"material": "amorphous Al₇₄La₁₇Si₉ oxide", "family": "amorphous high-κ oxides", "design": {"base": "Al", "second": "La", "second_percent": 17, "third": "Si", "third_percent": 9, "fourth": null, "fourth_percent": 0, "nitrogen": 0}, "nominal_atomic_percent": {"Al": 29.08, "La": 6.68, "O": 60.71, "Si": 3.54}, "method": "The learned potential PET-MAD-S 1.6 cooled 6 melts of about 98 atoms (starting temperature 3100 to 3500 K) at 69 to 77 K/ps, with its pressure corrected to DFT's, to 45% of their starting temperature, and then to 300 K in a few ps. r²SCAN+rVV10 then relaxed each glass's atoms and volume at 0 K. Springs kept the hot anions from pairing. So fast a quench leaves more disorder than a real glass has, and the composition may really crystallise or unmix. VASP then calculated the cells in r²SCAN+rVV10 at one k-point, without spin. A cell counts as relaxed if no force is over 0.15 eV/Å. A learned potential proposes how the ions follow a strain or a field, and directions in which it slides are pinned. That can leave one cell's modulus a fifth too high. The moduli are Voigt's averages, an upper bound. Neighbours are counted within 1.32 times the cation's usual distance to its three nearest anions, and their means are over the cations. The mean bond length averages each kind of bond's median. The formation energy is from the elements' crystals and molecules, whose runs had their own cutoff and k-meshes, with no correction. ε∞ and the Born charges are plain r²SCAN's. The spectrum is VASP's r²SCAN+U, with a U of 3 eV on La's 4f shell, in Dudarev's form. It is of independent electrons on a 2×2×2 mesh, with the empty bands raised by HSE06's shift from r²SCAN+U's levels. Tauc's line is fitted where α is 30,000 to 200,000 per cm, and no gap is given where it ends well below the cells' lowest transitions. The index is at 633 nm, from ε∞ in a finite field, with that spectrum's dispersion.", "check_against_measurements": {"summary": "Against measurements on dense films and bulk glasses of oxides and oxynitrides, this method's mean error, and its root-mean-square error in a change, were: density 1% low and 5% (45 cases); Young's modulus 18% low and 21% (29 cases); index 1% high and 3% (34 cases); dielectric constant κ 3% low and 37% (76 cases); Tauc gap 13% low and 23% (31 cases, and 1 with no value). Over amorphous materials of all sorts, they were 1% high and 2% for 50 bond lengths, and 1% high and 13% for 53 coordination numbers. No formation energy or thermal conductivity was compared. Those cases had no U on La, so the Tauc gap and the index with it haven't been compared with measurements.", "properties": {"density": {"bar": "met", "least_change_taken_as_resolved": "12%"}, "Young's modulus": {"bar": "missed, with an error in a change of 21% (23% among films), against a bar of 11% and 64% for predicting no change", "least_change_taken_as_resolved": "26%"}, "refractive index": {"bar": "missed, with an error in a change of 4.1% among films, against a bar of 3.5% and 19% for predicting no change", "least_change_taken_as_resolved": "7%"}, "dielectric constant κ": {"bar": "missed, with an error in a change of 37% (45% among films), against a bar of 15% and 90% for predicting no change", "least_change_taken_as_resolved": "57%"}, "Tauc gap": {"bar": "missed, with an error in a change of 23%, against a bar of 9% and 39% for predicting no change", "least_change_taken_as_resolved": "26%"}, "mean bond length": {"bar": "missed, with an error in a change of 2.7% among films, against a bar of 2% and 22% for predicting no change", "least_change_taken_as_resolved": "4%"}, "mean coordination number": {"bar": "missed, with an error in a change of 13% (15% among films), against a bar of 10% and 69% for predicting no change", "least_change_taken_as_resolved": "17%"}}}, "density_g_per_cm3": {"mean": 3.793, "standard_error": 0.055, "cells": 6}, "youngs_modulus_gpa": {"mean": 124.987, "standard_error": 4.771, "cells": 6}, "refractive_index": {"mean": 1.736, "standard_error": 0.011, "cells": 4}, "static_dielectric_constant": {"mean": 10.452, "standard_error": 0.51, "cells": 4}, "tauc_gap_ev": {"mean": 6.05, "standard_error": 0.054, "cells": 4}, "mean_coordination": {"mean": 4.939, "standard_error": 0.063, "cells": 6}, "mean_bond_length_angstrom": {"mean": 1.974, "standard_error": 0.009, "cells": 6}, "formation_energy_ev_per_atom": {"mean": -3.309, "standard_error": 0.006, "cells": 6}, "reuss_lower_bound_on_youngs_modulus_gpa": 115.425, "neighbours": {"Al": {"O": {"number": 4.462, "median_distance_angstrom": 1.797}}, "La": {"O": {"number": 7.538, "median_distance_angstrom": 2.534}}, "O": {"Al": {"number": 2.137, "median_distance_angstrom": 1.797}, "La": {"number": 0.824, "median_distance_angstrom": 2.534}, "Si": {"number": 0.235, "median_distance_angstrom": 1.624}}, "Si": {"O": {"number": 4.0, "median_distance_angstrom": 1.624}}}, "spectrum": {"note": "Near and below the gap it includes the defect states that so fast a quench leaves.", "photon_energy_ev": [5.1, 5.6, 6.1, 6.6, 7.1, 7.6, 8.1, 8.6, 9.1], "epsilon_2": [0.0, 0.006, 0.045, 0.164, 0.434, 0.895, 1.555, 2.108, 2.521]}, "notes_on_the_results": {"remarks": ["HSE06's highest filled and lowest empty levels at Γ, which may be a defect's, lie 5.57, 5.75, 5.41, 5.67 eV apart in the cells. It puts the six levels on each side of the gap 1.19 eV further apart, on average, than r²SCAN+U does.", "Tauc's line is fitted to the cells' mean r²SCAN+U spectrum of independent electrons, raised by that much, where α is 30,000 to 200,000 cm⁻¹. α first reaches 10,000 cm⁻¹ at 6.25 eV and 100,000 cm⁻¹ at 7.30 eV.", "The cells' own indices are 1.753, 1.751, 1.734, 1.704, and those cells' mean density is 3.801 g/cm³."]}, "run_times": ["melt and quench on the learned potential PET-MAD-S 1.6 (with VASP's single points, to correct its pressure), 6 runs (97 to 99 atoms): 4,643 to 8,400 s each on 4 vCPUs (AMD EPYC, Intel Xeon).", "r²SCAN+rVV10 relaxation in VASP, 6 runs (97 to 99 atoms): 229 to 1,163 s each on 16 vCPUs (AMD EPYC, Intel Xeon).", "r²SCAN response to a field in VASP, 4 runs (97 to 99 atoms): 953 to 1,841 s each on 16 vCPUs (AMD EPYC, Intel Xeon).", "r²SCAN+rVV10 force constants in VASP, 4 runs (97 to 99 atoms): 716 to 1,268 s each on 16 vCPUs (AMD EPYC).", "r²SCAN+rVV10 elastic constants in VASP, 6 runs (97 to 99 atoms): 774 to 1,367 s each on 16 vCPUs (AMD EPYC, Intel Xeon).", "HSE06 levels in VASP, 4 runs (97 to 99 atoms): 161 to 210 s each on 16 vCPUs (AMD EPYC, Intel Xeon).", "r²SCAN+U levels in VASP, 4 runs (97 to 99 atoms): 141 to 216 s each on 4 vCPUs (AMD EPYC).", "r²SCAN+U optical spectrum in VASP, 4 runs (97 to 99 atoms): 514 to 539 s each on 16 vCPUs (AMD EPYC, Intel Xeon)."]}